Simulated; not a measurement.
{"formula": "RbVBr3", "space_group": "P6_3/mmc", "property": "dielectric response", "method": {"name": "r²SCAN+U+rVV10 (U = 1 eV on V) finite displacements for the vibrations and the Born charges, by forces and Berry phases, and HSE06 perturbation theory for the electronic permittivity, at 0 K, in its magnetic order and averaged over that order's domains", "program": "dft", "known_error": "In our tests of this method on magnetic insulators in which HSE06 gave a value, most of them with a U, the electronic permittivity was typically 5% from the measured one (12 crystals, whose mean errors reached 10%), and the static one typically 7% (15, many measured at room temperature, whose mean errors reached 21%)."}, "notes": ["The indices and the reflectance, at normal incidence, hold well below the gap and above the vibrations, and the polarisability is by Clausius and Mossotti's relation. A single permittivity is a mean over directions, and the single index and the reflectance follow from the mean electronic permittivity. The principal indices are listed lowest first, and the birefringence is their spread.", "Tensors have x along a and y in the plane of a and b, and a Born tensor is that of the atom at its site's listed position, with a row for each direction of the field.", "The listed frequencies are harmonic, at Γ and transverse, with each degenerate set given once. Stability away from Γ wasn't calculated.", "The remaining notes are on the crystal's structure and ground state.", "In our tests on five chlorides and bromides, the gap in r²SCAN with a U was up to 1.5 eV too narrow.", "r²SCAN+U+rVV10 can choose the wrong magnetic order, or give one to a crystal that really has none."], "caution": "Some of these results are doubtful; see the notes after them.", "structure": {"cell": {"a": 7.388, "c": 6.256}, "sites": [["Rb", "2c", "1/3", "2/3", 0.25], ["V", "2a", 0, 0, 0], ["Br", "6h", 0.8343, 0.6686, 0.25]], "relaxed_in": "r²SCAN+U+rVV10 (U = 1 eV on V)", "starting_structure": "a measured one from the Crystallography Open Database"}, "values": {"static_permittivity": 7.45, "electronic_permittivity": 3.23, "ionic_permittivity": 4.22, "refractive_index": 1.8, "principal_refractive_indices": [1.767, 1.767, 1.861], "birefringence": 0.094, "reflectance_below_the_gap": 0.081, "electronic_polarisability_Å3_per_formula_unit": 15.1, "static_permittivity_tensor": [[6.66, 0, 0], [0, 6.66, 0], [0, 0, 9.03]], "electronic_permittivity_tensor": [[3.12, 0, 0], [0, 3.12, 0], [0, 0, 3.46]], "born_charges_e": [{"site": "Rb", "mean": 1.35, "tensor": [[1.39, 0, 0], [0, 1.39, 0], [0, 0, 1.28]]}, {"site": "V", "mean": 1.54, "tensor": [[1.29, 0, 0], [0, 1.29, 0], [0, 0, 2.04]]}, {"site": "Br", "mean": -0.96, "tensor": [[-0.58, 0, 0], [0, -1.21, 0], [0, 0, -1.11]]}], "infrared_active_frequencies_cm-1": [42, 56, 103, 212, 248], "permittivity_that_each_adds": [1.55, 2.13, 0.02, 0.3, 0.21], "other_optical_frequencies_cm-1": [20, 42, 50, 74, 86, 96, 103, 126, 139, 140, 172, 210, 257], "highest_polar_longitudinal_frequency_cm-1": 261}, "ground_state": {"method": "r²SCAN+U+rVV10", "program": "dft", "energy_above_hull_meV_per_atom": 0, "magnetic_order": "antiferromagnetic"}, "notes_on_the_results": {"notes": ["Those differ slightly, which adds to the error of any difference between the runs, and can by itself fail a check.", "Perturbation theory here doesn't take r²SCAN with spin, so the electronic permittivity is HSE06's, on the same structure. The field's k-mesh was a little too coarse. So HSE06's response is corrected by half of the change that PBEsol+U shows from that mesh to a converged one, since HSE06's electronic permittivity changed by about that share in our tests. Uncorrected, the mean electronic permittivity is 3.19.", "Of the 4.22 that the ions add to the mean permittivity, 2.13 comes from the vibration at 56 cm⁻¹ (kinetic energy 76% Rb and 19% Br) and 1.55 from that at 42 cm⁻¹ (77% Rb and 19% Br). The polar vibrations' mean frequency, weighted by what each adds and taken over inverse squares, is 52 cm⁻¹.", "The lowest optical vibration's kinetic energy is 100% Br, and the highest one's 80% V and 20% Br.", "The lowest vibration at Γ, at 20 cm⁻¹, is too near zero to tell whether the crystal would distort.", "The structure's symmetry forbids piezoelectricity.", "For comparison, the crystal was relaxed again and calculated wholly in PBEsol, with a U of 2.4 eV on V, without dispersion forces. Its volume there is 0.1% larger. Its gap on the k-mesh is then 2.83 eV. That gives a mean electronic permittivity of 3.51 and a static one of 10.8, with the lowest vibration at 13 cm⁻¹. That relaxation, and any run in PBEsol with phonons or Berry phases, count in this record's times, but not in its values."]}, "run_times": {"this_property": ["r²SCAN+U+rVV10 finite-difference Γ-point phonons with their ground state (20 atoms, 18 k-points, spin-polarised): 2.5 min on 16 vCPUs (AMD EPYC).", "r²SCAN+U+rVV10 single point with Berry-phase polarisation, 13 runs (20 atoms, 24 k-points, spin-polarised): 10 to 22 s each on 16 vCPUs (AMD EPYC), summing to 3.9 min.", "HSE06 single point (20 atoms, 4 k-points, spin-polarised): 17 s on 16 vCPUs (AMD EPYC).", "HSE06 DFPT permittivity and Born charges with their ground state (20 atoms, 4 k-points, spin-polarised): 12 min on 32 vCPUs (AMD EPYC).", "PBEsol+U single point (20 atoms, 18 k-points, spin-polarised): 15 s on 4 vCPUs (AMD EPYC).", "PBEsol+U single point, 2 runs (20 atoms, 90 k-points, spin-polarised): 9 to 14 s each on 16 vCPUs (AMD EPYC).", "PBEsol+U single point with band energies, 4 runs (20 atoms, 90 k-points, spin-polarised): from 20 s (bands at 39 k-points) to 31 s (bands at 49 k-points) on 16 vCPUs (AMD EPYC), summing to 97 s.", "PBEsol+U DFPT permittivity and Born charges with their ground state (20 atoms, 4 k-points, spin-polarised): 1.8 min on 4 vCPUs (AMD EPYC).", "PBEsol+U DFPT permittivity and Born charges with their ground state (20 atoms, 36 k-points, further k-points of its own for the field's response, spin-polarised): 45 s on 16 vCPUs (AMD EPYC).", "PBEsol+U relaxation (20 atoms, 18 k-points, spin-polarised, 5 steps): 8 s on 16 vCPUs (AMD EPYC).", "PBEsol+U DFPT Γ-point phonons, permittivity and Born charges with their ground state (20 atoms, 36 k-points, further k-points of its own for the field's response, spin-polarised): 2.1 min on 16 vCPUs (AMD EPYC).", "Together these used 9.5 vCPU-hours."]}}